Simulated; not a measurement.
{"formula": "LaSc2Mg", "space_group": "Immm", "property": "magnetic ordering temperature, exchange couplings and magnons", "method": {"name": "r²SCAN linear response, with a classical Monte Carlo", "program": "The DFT code and UppASD 6.0.2"}, "notes": ["The spins are turned slightly, with all the electrons free to relax, and the energy is mapped on E = −Σ J e·e over pairs of unit vectors, so a positive J favours parallel spins.", "The model leaves out anisotropy, which can hold a collinear order against a small gain.", "The Curie–Weiss temperature is much rougher than an ordering temperature, and can have the wrong sign where couplings compete.", "A coupling's neighbours are the number of such pairs that an atom of its first site has, on average."], "caution": "Some of these results are doubtful; see the notes after them.", "values": {"neel_temperature_K": null, "mean_field_temperature_K": null, "curie_weiss_temperature_K": -15, "model_keeps_the_order": false, "magnon_bandwidth_meV": null, "mean_spins_with_what_they_induce_μB": {"Sc": 0.4}, "chief_couplings": [{"pair": "Sc–Sc", "distance_Å": 3.36, "neighbours": 4, "spins": "parallel", "J_meV": 2.5}, {"pair": "Sc–Sc", "distance_Å": 3.63, "neighbours": 2, "spins": "parallel", "J_meV": 1.24}, {"pair": "Sc–Sc", "distance_Å": 4.97, "neighbours": 1, "spins": "opposed", "J_meV": -5.86}, {"pair": "Sc–Sc", "distance_Å": 5.56, "neighbours": 2, "spins": "parallel", "J_meV": -1.53}, {"pair": "Sc–Sc", "distance_Å": 5.98, "neighbours": 1, "spins": "opposed", "J_meV": -6.04}, {"pair": "Sc–Sc", "distance_Å": 6.4, "neighbours": 8, "spins": "opposed", "J_meV": -1.11}, {"pair": "Sc–Sc", "distance_Å": 6.99, "neighbours": 2, "spins": "opposed", "J_meV": -2.12}]}, "structure": {"cell": {"a": 3.626, "b": 5.561, "c": 10.946}, "sites": [["La", "2a", 0, 0, 0], ["Sc", "4j", 0.5, 0, 0.2729], ["Mg", "2c", 0.5, 0.5, 0]], "relaxed_in": "r²SCAN", "starting_structure": "a calculated one from the Alexandria database"}, "ground_state": {"method": "r²SCAN", "program": "dft", "energy_above_hull_meV_per_atom": 97, "magnetic_order": "antiferromagnetic"}, "notes_on_the_results": {"notes": ["In this calculation it is a metal.", "All of one atom's couplings add up to: Sc +38.9 meV. In such a sum each counts as positive where it favours this order. The model fades them out between 12 and 24 Å, and each sum is of the faded ones, though the chief couplings are given whole. In the model, parallel spins lie 21 meV per spin above this order, with the structure held.", "Cooled in UppASD, the model ends in a spiral or canted state, 0.08 meV per spin below this order. That gain is 0.4% of the cooled state's energy. In that state the Sc–Sc pairs at 5.56 Å that are parallel in this order have a mean cosine of +0.62, and the Sc–Sc pairs at 11.36 Å that are opposed in this order have a mean cosine of −0.22.", "In a classical Monte Carlo (UppASD) the cooled state orders at 119 K, against 151 K in mean field. Since that state isn't the collinear order that was calculated, neither of its temperatures is given as a value. Couplings from small turns may not hold so far from the calculated order, so they suggest only that turning some spins would lower it. Moments this small change their size as they turn, which the model leaves out, so the temperatures may be wrong by a factor of two or more.", "The response is on a k-mesh of 512 points, with a smearing of 0.1 eV.", "A metal's distant couplings converge slowly. In our test on 142 metals of up to 16 atoms, by the force theorem, a k-mesh 1.5 times as fine, with the couplings faded out by 36 Å, changed the mean-field temperature by a median 1%. It changed those stiffnesses and magnon speeds that we would give as values by a median 3%, and one in ten by over 14%, and it reversed the order's stability against small turns in 9 of the metals.", "The remaining notes are on the crystal's structure and ground state.", "Only some starts reach its moments, and DFT often gives such a metal moments that the real one lacks, so this one's may not be real."]}, "run_times": {"this_property": ["r²SCAN single point (8 atoms, 64 k-points, spin-polarised, light settings): 18 s on 4 vCPUs (Intel Xeon).", "r²SCAN single point with exchange couplings (8 atoms, 512 k-points, spin-polarised): 30 min on 16 vCPUs (Intel Xeon).", "UppASD, classical Heisenberg Monte Carlo temperature scan with the model's ground state (4 spins and 2,096 couplings per cell, supercells of some thousands of spins): 13 min on 2 vCPUs (AMD EPYC).", "Together these used 8.4 vCPU-hours."]}}